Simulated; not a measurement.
{"formula": "RbAgRuBr6", "space_group": "C2", "property": "electric field gradients and quadrupole couplings", "method": {"name": "r²SCAN+rVV10", "program": "dft", "known_error": "In our tests on 74 crystals, none a known magnet or with a U, 83 quadrupole couplings lay typically 10% from the measured ones, but small ones can be far off, and in four salts with nearly degenerate d orbitals Fe's Mössbauer splittings were mostly 1.6 to 3 times too large."}, "notes": ["The gradients are for atoms at rest. Vzz is the tensor's principal value of largest size. A coupling is the size of eQVzz/h, for the isotope's tabulated quadrupole moment Q (Stone, IAEA, INDC(NDS)-0833, 2021). A site's number counts its element's sites in the structure's order.", "The gradients are those of the magnetic state, whose order, uneven filling of the orbitals or slight distortion can give a site a gradient or an asymmetry that the structure's symmetry forbids. Where it makes a site's atoms differ, the largest is given. An NQR line leaves out the hyperfine field of that order, which would split it.", "The remaining notes are on the crystal's structure and ground state.", "Without a U, the gap in r²SCAN+rVV10 of a compound with moments on an open d shell can be several times too narrow.", "r²SCAN+rVV10 can choose the wrong magnetic order, or give one to a crystal that really has none."], "caution": "Some of these results are doubtful; see the notes after them.", "structure": {"cell": {"a": 7.191, "b": 11.698, "c": 7.161, "beta": 91.46}, "sites": [["Rb", "2a", 0, 0, 0], ["Ag", "2b", 0, 0.6842, 0.5], ["Ru", "2b", 0, 0.3323, 0.5], ["Br", "4c", 0.1472, 0.485, 0.6905], ["Br", "4c", 0.1713, 0.1866, 0.6916], ["Br", "4c", 0.2385, 0.821, 0.7245]], "relaxed_in": "r²SCAN+rVV10", "starting_structure": "a calculated one from the Alexandria database"}, "values": {"sites": {"Rb": {"Vzz_1e21_V_per_m2": -2.19, "asymmetry": 0.59, "isotope": "87Rb", "quadrupole_coupling_size_MHz": 7.07, "highest_NQR_line_MHz": 3.73}, "Ag": {"Vzz_1e21_V_per_m2": -3.35, "asymmetry": 0.03}, "Ru": {"Vzz_1e21_V_per_m2": -15.9, "asymmetry": 0.96, "isotope": "101Ru", "quadrupole_coupling_size_MHz": 177, "highest_NQR_line_MHz": 47.2}, "Br1": {"Vzz_1e21_V_per_m2": 35.4, "asymmetry": 0.37, "Vzz_axis": "towards a neighbouring Ru", "isotope": "79Br", "quadrupole_coupling_size_MHz": 264, "highest_NQR_line_MHz": 135}, "Br2": {"Vzz_1e21_V_per_m2": 32.7, "asymmetry": 0.42, "Vzz_axis": "towards a neighbouring Ru", "isotope": "79Br", "quadrupole_coupling_size_MHz": 244, "highest_NQR_line_MHz": 125}, "Br3": {"Vzz_1e21_V_per_m2": 36.0, "asymmetry": 0.29, "Vzz_axis": "towards a neighbouring Ru", "isotope": "79Br", "quadrupole_coupling_size_MHz": 269, "highest_NQR_line_MHz": 136}}}, "ground_state": {"method": "r²SCAN+rVV10", "program": "dft", "energy_above_hull_meV_per_atom": 81, "magnetic_order": "antiferromagnetic"}, "notes_on_the_results": {"notes": ["By Löwdin's projections, Br1's p orbital along the axis of Vzz holds 1.58 electrons, and the two across it 1.89 each on average; Br2's p orbital along the axis of Vzz holds 1.60 electrons, and the two across it 1.89 each on average; Br3's p orbital along the axis of Vzz holds 1.59 electrons, and the two across it 1.91 each on average. These counts move charge from anions to cations, so they compare only between sites with like neighbours, and to about 0.03 electron. In our tests such counts followed large changes of a gradient, but not always those of about 10%.", "Where the asymmetry is near 1, Vzz's sign and axis say little.", "The remaining notes are on the crystal's structure and ground state.", "The crystal's relaxation began in space group P312 with 9 atoms in the primitive cell, and didn't keep that symmetry.", "The ground state leaves out spin–orbit coupling, which is strong on Ru, and can change or remove the moments, and with them the order and any gap."]}, "run_times": {"this_property": ["r²SCAN+rVV10 single point with electric field gradients (18 atoms, 96 k-points, spin-polarised): 2.1 min on 16 vCPUs (Intel Xeon).", "r²SCAN+rVV10 single point (18 atoms, 96 k-points, spin-polarised): 2.9 min on 16 vCPUs (Intel Xeon).", "Together these used 80 vCPU-minutes."]}}